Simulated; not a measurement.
{"molecule": "pyrimidine", "what": "How pyrimidine ionises, takes up an electron and breaks into ions, in the gas", "formula": "C4H4N2", "smiles": "c1cncnc1", "about": "Each species is calculated as one molecule in vacuum, in its lowest form found. Molecules are chosen to fill series, and some have never been made.", "series": ["The ions of aromatic heterocycles, in the gas", "Ions by the loss of H from aromatic heterocycles, in the gas"], "method": {"program": "PySCF 2.15.1, with density fitting. Our own code converges most of its orbitals, by direct minimisation, moves the atoms, and does some of its sums in a faster order.", "structures": "Relaxed in ωB97X-D3(BJ) and def2-TZVP (def2-SVP on C and H past 12 atoms), with core potentials beyond Kr, and with diffuse s and p functions for an anion. Differences of its forces gave the harmonic vibrations. Hirshfeld's charges and spins rest on spherical, spin-restricted Hartree–Fock atoms in their ground configurations, with fractional fillings.", "search": "A neutral's shapes, conformers and spins were searched with the learned potential OrbMol-v2, and then with DFT. Each ion was relaxed in its likely spins, first in def2-SVP, from the neutral's structure, from forms that the potential proposed and, with up to 8 atoms, from stretched and bent ones. It's the lowest form that any start reached, even if its bonds changed. Other isomers weren't searched for, and may lie lower. For pyrimidine⁺, a low form with other bonds that the search had passed over was then tried in ωB97M-V. Whatever its spin, such a further form is given only if, with the shared terms, it's over 0.05 eV below the first in ωB97M-V, and below it in another functional too.", "energies": "Differences of single points on those structures, with all electrons and scalar relativity (X2C), in x2c-TZVPPall with diffuse s, p and d functions (on H, x2c-TZVPall with a diffuse s). Each electronic state is the lowest found in ωB97X-D3(BJ), and the other methods start from it. Open shells are unrestricted, and so is a singlet where that was found to lower it. The main method is ωB97M-V, whose VV10 term is added after convergence, and B2GP-PLYP is a double hybrid. Each species has the spin that is lowest in ωB97M-V, unless all three other functionals put another lower. PBE0, and r²SCAN more so, tend to spread a hole or an extra electron too widely, which makes such ions too stable. An anion counts only if it holds its electron, in ωB97M-V and at its own structure, since the energy of one that doesn't depends on the basis.", "CCSD(T)": "On BHandHLYP's determinant of the same state, in x2c-QZVPPall with diffuse s to f functions (on H, x2c-TZVPPall with diffuse s and p). The empty orbitals are cut to the natural ones with fillings over about 10⁻⁴, and MP2 adds the rest. The valence is correlated, with the outer core of groups 1 to 12 and the filled d shell of groups 13 and 14. It isn't extrapolated to a complete basis.", "shared_terms": "Every method's value includes the same spin–orbit shift, from two-component X2C with Boettger's screening, in a split-valence basis, with 30% exact and 70% non-collinear Slater exchange, whose spin part is scaled where a transition metal's spin would otherwise change. In tests that scaling itself lowered a state by up to 0.14 eV (2% of an ionisation energy), and which states had it isn't recorded. The shift can also miss much of a degenerate level's lowering, which matters most in small radicals of heavy metals. Adiabatic values and thresholds are for 0 K, with the same unscaled zero-point energies. Vertical ones have none. An affinity is positive where the anion lies below the neutral."}, "checks_against_measurements": ["On 58 measured vertical ionisation energies of main-group molecules (all closed-shell, and mostly halides, hydrides and organics), ωB97M-V is off by a mean of 0.14 eV (1.3%), which passes the limit of 3% that was set beforehand, as do its trends. Its mean signed error is -0.7%, and its largest is 0.64 eV. Its differences between related molecules are 8% off, and 123 of the 123 that are clearly not zero have the right sign. The other methods' mean errors are PBE0-D3(BJ) 2.6% on 58, r²SCAN-D4 3.9% on 58, B2GP-PLYP-D3(BJ) 1.5% on 58, CCSD(T) 0.8% on 57.", "On 34 measured adiabatic ionisation energies of main-group molecules (mostly small hydrides, halides and alkyls, and none of Ga, In, Sn or Zn), ωB97M-V is off by a mean of 0.16 eV (1.6%), which passes the limit of 3% that was set beforehand, as do its trends. It had no case like this one, so this counts as unchecked.", "On 16 measured thresholds of dissociative ionisation (of halomethanes, three hydrides and three carbonyls), ωB97M-V is off by a mean of 0.25 eV (2.1%), which passes the limit of 3% that was set beforehand, as do its trends. Its mean signed error is -2.1%, and its largest is 0.86 eV. Its differences between related molecules are 8% off, and 20 of the 21 that are clearly not zero have the right sign. The other methods' mean errors are PBE0-D3(BJ) 0.8% on 16, r²SCAN-D4 2.1% on 16, B2GP-PLYP-D3(BJ) 4.0% on 16, CCSD(T) 1.0% on 14.", "Vertical affinities and the other thresholds have no check of their own."], "check_of_the_search": "120 of these molecules, of up to 25 atoms, were drawn at random and calculated again from other starts, with twice the search. Of 63 main-group ones, 59 kept their ionisation energies and adiabatic affinity within 0.05 eV (about 0.5% of an ionisation energy), and in 1 a value changed by over 0.2 eV or only one search found the ion. Of 57 with a transition metal, 54 kept their ionisation energies and adiabatic affinity within 0.05 eV (about 0.5% of an ionisation energy), and in none a value changed by over 0.2 eV or only one search found the ion.", "check_in_a_second_code": "Psi4 1.11 repeated ωB97M-V's single points for 56 small molecules drawn at random, from its own first guess and with no search for the electronic state. Of 99 adiabatic ionisation energies and affinities, 88 agree within 0.02 eV (about 0.2% of an ionisation energy, or 1% of an affinity), and 9 differ by over 0.1 eV. In 8 of those Psi4's total energies are the higher, as they would be if it stopped in a higher state. The median difference is 0.3 meV. ", "doubts": ["Some of these results are doubtful; see the notes after them."], "ionisation": {"vertical_ionisation_energy": {"eV": {"ωB97M-V": 9.92, "PBE0-D3(BJ)": 9.59, "r²SCAN-D4": 9.32, "B2GP-PLYP-D3(BJ)": 9.67, "CCSD(T)": 9.8}, "agreement": "They agree on its sign, and span 0.60 eV (6% of ωB97M-V's).", "of_which_eV": {"spin–orbit": 0.0}}, "adiabatic_ionisation_energy": {"the_ion_is": "rearranged", "eV": {"ωB97M-V": 9.33, "PBE0-D3(BJ)": 9.17, "r²SCAN-D4": 9.11, "B2GP-PLYP-D3(BJ)": 9.32, "CCSD(T)": 9.4}, "agreement": "They agree on its sign, and span 0.29 eV (3% of ωB97M-V's).", "of_which_eV": {"zero-point": 0.01, "spin–orbit": 0.0}}, "the_ion's_relaxation_from_the_neutral's_structure_in_ωB97M-V_eV": -0.6, "the_orbital_that_is_emptied_in_ωB97M-V": {"percent_on": {"N 2p": 78, "C 2p": 8, "N 2s": 6, "H 1s": 5}, "rms_radius_Å": 1.8, "without_that_electron_it_is_a": "doublet"}, "notes": ["pyrimidine⁺ has 1 stretched or broken C–H bond (2.05 Å) and 1 new N–H contact at a bonding distance (1.02 Å).", "A spectrum is unlikely to show the adiabatic value, since that form is so unlike the neutral, and a barrier may lie between them.", "In ωB97M-V a doublet form of pyrimidine⁺ with the neutral's bonds lies 0.05 eV higher at 0 K, and gives an ionisation energy of 9.38 eV."]}, "attachment": {"notes": ["At the neutral's structure, pyrimidine⁻ isn't bound in these calculations, so no vertical affinity is given.", "The lowest form found of pyrimidine⁻ doesn't hold its electron in ωB97M-V."]}, "breaking": {"a_threshold_is": "The least energy that an electron has to bring, for two parts at rest in their lowest forms. An ion can appear later than that, since no barrier or rate of breaking is calculated, and attachment happens only at the molecule's resonances, which aren't calculated either. A negative threshold means that the step gives out energy. To break a bond into neutrals or an ion pair, an electron usually has to excite the molecule first, which can take several eV more than the energy given. Only the breaks that are listed were calculated, and another, such as one within a ligand or the loss of H2 or HX, may need less.", "breaks": [{"parts": [{"species": "C4H3N2 (SMILES [c]1cncnc1)", "spins": {"C4H3N2 (SMILES [c]1cncnc1)": "doublet", "C4H3N2⁺ (from the SMILES [c]1cncnc1)": "singlet", "C4H3N2⁻ (from the SMILES [c]1cncnc1)": "singlet"}, "in_ωB97M-V_eV": {"adiabatic ionisation energy": 8.87, "adiabatic electron affinity": 1.88}}, {"species": "H", "name": "hydrogen atom", "spins": {"H": "doublet", "H⁺": "singlet", "H⁻": "singlet"}, "in_ωB97M-V_eV": {"adiabatic ionisation energy": 13.45, "adiabatic electron affinity": 0.76}}], "thresholds": [{"bond dissociation energy at 0 K": "pyrimidine → C4H3N2 (SMILES [c]1cncnc1) + H", "eV": {"ωB97M-V": 4.93, "PBE0-D3(BJ)": 4.73, "r²SCAN-D4": 4.61, "B2GP-PLYP-D3(BJ)": 4.85, "CCSD(T)": 4.87}, "agreement": "They agree on its sign, and span 0.32 eV (6% of ωB97M-V's).", "of_which_eV": {"zero-point": -0.35, "spin–orbit": 0.0}}, {"dissociative ionisation": "e⁻ + pyrimidine → C4H3N2⁺ (from the SMILES [c]1cncnc1) + H + 2 e⁻", "eV": {"ωB97M-V": 13.8, "PBE0-D3(BJ)": 13.69, "r²SCAN-D4": 13.5, "B2GP-PLYP-D3(BJ)": 13.65, "CCSD(T)": 13.69}, "agreement": "They agree on its sign, and span 0.30 eV (2% of ωB97M-V's).", "of_which_eV": {"zero-point": -0.41, "spin–orbit": 0.0}, "dissociation_energy_of_pyrimidine⁺_into_these_in_ωB97M-V_eV": 4.47}, {"dissociative ionisation": "e⁻ + pyrimidine → C4H3N2 (SMILES [c]1cncnc1) + H⁺ + 2 e⁻", "eV": {"ωB97M-V": 18.38, "PBE0-D3(BJ)": 18.37, "r²SCAN-D4": 18.22, "B2GP-PLYP-D3(BJ)": 18.43, "CCSD(T)": 18.47}, "agreement": "They agree on its sign, and span 0.25 eV (1% of ωB97M-V's).", "of_which_eV": {"zero-point": -0.35, "spin–orbit": 0.0}, "dissociation_energy_of_pyrimidine⁺_into_these_in_ωB97M-V_eV": 9.05}, {"dissociative attachment": "e⁻ + pyrimidine → C4H3N2⁻ (from the SMILES [c]1cncnc1) + H", "eV": {"ωB97M-V": 3.05, "PBE0-D3(BJ)": 3.08, "r²SCAN-D4": 3.06, "B2GP-PLYP-D3(BJ)": 3.03, "CCSD(T)": 3.02}, "agreement": "They agree on its sign, and span 0.06 eV (2% of ωB97M-V's).", "of_which_eV": {"zero-point": -0.38, "spin–orbit": 0.0}}, {"dissociative attachment": "e⁻ + pyrimidine → C4H3N2 (SMILES [c]1cncnc1) + H⁻", "eV": {"ωB97M-V": 4.17, "PBE0-D3(BJ)": 4.15, "r²SCAN-D4": 3.93, "B2GP-PLYP-D3(BJ)": 4.34, "CCSD(T)": 4.14}, "agreement": "They agree on its sign, and span 0.41 eV (10% of ωB97M-V's).", "of_which_eV": {"zero-point": -0.35, "spin–orbit": 0.0}}, {"ion pair": "e⁻ + pyrimidine → C4H3N2⁺ (from the SMILES [c]1cncnc1) + H⁻ + e⁻", "eV": {"ωB97M-V": 13.04, "PBE0-D3(BJ)": 13.11, "r²SCAN-D4": 12.83, "B2GP-PLYP-D3(BJ)": 13.14, "CCSD(T)": 12.97}, "agreement": "They agree on its sign, and span 0.31 eV (2% of ωB97M-V's).", "of_which_eV": {"zero-point": -0.41, "spin–orbit": 0.0}}]}], "notes": ["In ωB97M-V the lowest dissociative ionisation here is e⁻ + pyrimidine → C4H3N2⁺ (from the SMILES [c]1cncnc1) + H + 2 e⁻, at 13.80 eV. It's the lowest in the other methods too.", "In ωB97M-V the lowest dissociative attachment here is e⁻ + pyrimidine → C4H3N2⁻ (from the SMILES [c]1cncnc1) + H, at 3.05 eV. It's the lowest in the other methods too."]}, "structures": [{"species": "pyrimidine", "spin": "singlet", "starts_relaxed": {"by the learned potential": 16, "by DFT": 1}, "in_ωB97X-D3(BJ)": {"parts": [{"part": "CH", "count": 1, "distances_Å": {"C–H": 1.083}, "Hirshfeld_charge_e": 0.0}, {"part": "CH", "count": 2, "distances_Å": {"C–C": 1.386, "C–H": 1.087}, "Hirshfeld_charge_e": 0.11}, {"part": "N", "count": 2, "distances_Å": {"C–N": [1.33, 1.332]}, "Hirshfeld_charge_e": -0.2}, {"part": "CH", "count": 1, "distances_Å": {"C–H": 1.087}, "Hirshfeld_charge_e": 0.17}], "zero_point_energy_eV": 2.118, "atoms_Å": "C 0.000 0.000 0.000; C 0.773 1.143 -0.136; N 2.081 1.150 0.113; C 2.606 -0.009 0.501; N 1.967 -1.164 0.666; C 0.660 -1.148 0.412; H -1.063 0.004 -0.205; H 0.334 2.085 -0.455; H 3.674 -0.013 0.706; H 0.128 -2.086 0.544"}}, {"species": "pyrimidine⁺", "spin": "doublet", "⟨S²⟩_in_ωB97M-V": 0.76, "starts_relaxed": {"by the learned potential": 26, "by DFT": 3}, "in_ωB97X-D3(BJ)": {"parts": [{"part": "CH", "count": 1, "distances_Å": {"C–H": 1.082}, "Hirshfeld_charge_e": 0.11, "Hirshfeld_spin": -0.01}, {"part": "CH", "count": 1, "distances_Å": {"C–C": 1.395, "C–H": 1.085}, "Hirshfeld_charge_e": 0.27, "Hirshfeld_spin": 0.05}, {"part": "N", "count": 1, "distances_Å": {"C–N": [1.261, 1.341]}, "Hirshfeld_charge_e": -0.09, "Hirshfeld_spin": 0.17}, {"part": "CH", "count": 1, "distances_Å": {"C–H": 2.048}, "Hirshfeld_charge_e": 0.44, "Hirshfeld_spin": 0.69}, {"part": "N", "count": 1, "distances_Å": {"C–N": [1.337, 1.355]}, "Hirshfeld_charge_e": 0.0, "Hirshfeld_spin": 0.07}, {"part": "CH", "count": 1, "distances_Å": {"C–C": 1.375, "C–H": 1.084}, "Hirshfeld_charge_e": 0.26, "Hirshfeld_spin": 0.03}], "zero_point_energy_eV": 2.133, "atoms_Å": "C 0.000 0.000 0.000; C -0.143 1.350 -0.323; N 0.909 2.177 -0.236; C 2.024 1.723 0.141; N 2.259 0.449 0.472; C 1.239 -0.439 0.405; H -0.834 -0.687 -0.063; H -1.088 1.772 -0.649; H 3.186 0.156 0.767; H 1.462 -1.464 0.678"}}], "notes_on_the_results": {"doubts": ["The methods disagree on the form of pyrimidine⁺: another is lower in r²SCAN-D4 and B2GP-PLYP-D3(BJ), by up to 0.25 eV."]}, "run_times": ["search over shapes, conformers and spins, with the learned potential OrbMol-v2, 2 runs (9 to 10 atoms): 17 to 24 s each on 4 vCPUs (AMD EPYC, Intel Xeon).", "ωB97X-D3(BJ) relaxations of a neutral species, with its vibrations, and its single points in four functionals and with spin–orbit coupling, and its ions at that structure, its Hartree–Fock orbitals and its dipole in small fields, in PySCF, 3 runs (1 to 10 atoms): 6 to 991 s each on 4 vCPUs (AMD EPYC, Intel Xeon).", "CCSD(T) in a quadruple-zeta basis, in PySCF, 9 runs (9 to 10 atoms): 93 to 682 s each on 8 vCPUs (AMD EPYC, Intel Xeon).", "search over the ions' shapes, conformers and spins, with the learned potential OrbMol-v2, 2 runs (9 to 10 atoms): 39 to 56 s each on 4 vCPUs (AMD EPYC).", "ωB97X-D3(BJ) relaxations of a cation, with its vibrations, and its single points in four functionals and with spin–orbit coupling, in PySCF, 4 runs (1 to 10 atoms): 4 to 734 s each on 4 vCPUs (AMD EPYC, Intel Xeon).", "ωB97X-D3(BJ) relaxations of an anion, in PySCF (10 atoms): 646 s on 4 vCPUs (Intel Xeon).", "ωB97X-D3(BJ) relaxations of an anion, with its vibrations, and its single points in four functionals and with spin–orbit coupling, in PySCF, 2 runs (1 to 9 atoms): 4 to 433 s each on 4 vCPUs (AMD EPYC, Intel Xeon).", "CCSD(T) in a quadruple-zeta basis, in PySCF, 3 runs (1 atoms): 4 s each on 4 vCPUs (AMD EPYC)."]}